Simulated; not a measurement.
{"formula": "SrCa2MoN4", "space_group": "Pbca", "property": "electric field gradients and quadrupole couplings", "method": {"name": "r²SCAN", "program": "dft", "known_error": "In our tests on 74 crystals, 83 quadrupole couplings of various elements lay typically 10% from the measured ones, and within 25% four times in five, though small ones can be far off."}, "notes": ["The gradients are for atoms at rest. Vzz is the tensor's principal value of largest size. A coupling is the size of eQVzz/h, for the isotope's tabulated quadrupole moment Q (Stone, IAEA, INDC(NDS)-0833, 2021). A site's number counts its element's sites in the structure's order.", "The remaining notes are on the crystal's structure and ground state.", "The gap in r²SCAN is typically 20 to 30% too narrow, by our tests."], "caution": "Some of these results are doubtful; see the notes after them.", "values": {"sites": {"Sr": {"Vzz_1e21_V_per_m2": -5.35, "asymmetry": 0.67, "isotope": "87Sr", "quadrupole_coupling_size_MHz": 39.4, "highest_NQR_line_MHz": 6.33}, "Ca1": {"Vzz_1e21_V_per_m2": 2.44, "asymmetry": 0.88, "isotope": "43Ca", "quadrupole_coupling_size_MHz": 2.41, "highest_NQR_line_MHz": 0.473}, "Ca2": {"Vzz_1e21_V_per_m2": 3.46, "asymmetry": 0.86, "isotope": "43Ca", "quadrupole_coupling_size_MHz": 3.41, "highest_NQR_line_MHz": 0.673}, "Mo": {"Vzz_1e21_V_per_m2": 2.15, "asymmetry": 1.0, "isotope": "95Mo", "quadrupole_coupling_size_MHz": 1.14, "highest_NQR_line_MHz": 0.302}, "N1": {"Vzz_1e21_V_per_m2": 1.48, "asymmetry": 0.8, "Vzz_axis": "at 81° to its shortest bond (to Mo)", "isotope": "14N", "quadrupole_coupling_size_MHz": 0.732, "highest_NQR_line_MHz": 0.696}, "N2": {"Vzz_1e21_V_per_m2": -2.01, "asymmetry": 0.28, "Vzz_axis": "towards a neighbouring Mo", "isotope": "14N", "quadrupole_coupling_size_MHz": 0.994, "highest_NQR_line_MHz": 0.816}, "N3": {"Vzz_1e21_V_per_m2": -1.83, "asymmetry": 0.68, "Vzz_axis": "towards a neighbouring Mo", "isotope": "14N", "quadrupole_coupling_size_MHz": 0.904, "highest_NQR_line_MHz": 0.831}, "N4": {"Vzz_1e21_V_per_m2": -2.14, "asymmetry": 0.9, "Vzz_axis": "towards a neighbouring Mo", "isotope": "14N", "quadrupole_coupling_size_MHz": 1.06, "highest_NQR_line_MHz": 1.03}}}, "structure": {"cell": {"a": 9.259, "b": 11.297, "c": 10.113}, "sites": [["Sr", "8c", 0.1895, 0.1181, 0.2223], ["Ca", "8c", 0.0279, 0.102, 0.6224], ["Ca", "8c", 0.1312, 0.6386, 0.5324], ["Mo", "8c", 0.1918, 0.1118, 0.8985], ["N", "8c", 0.0541, 0.0041, 0.8392], ["N", "8c", 0.1065, 0.2309, 0.9984], ["N", "8c", 0.1826, 0.527, 0.0066], ["N", "8c", 0.2062, 0.6733, 0.757]], "relaxed_in": "r²SCAN", "starting_structure": "a guess, made by putting other elements into another crystal's structure, and relaxing or resizing it with learned potentials"}, "ground_state": {"method": "r²SCAN", "program": "dft", "energy_above_hull_meV_per_atom": 0, "magnetic_order": "none"}, "notes_on_the_results": {"notes": ["By Löwdin's projections, N2's p orbital along the axis of Vzz holds 1.39 electrons, and the two across it 1.40 each on average; N3's p orbital along the axis of Vzz holds 1.39 electrons, and the two across it 1.40 each on average; N4's p orbital along the axis of Vzz holds 1.39 electrons, and the two across it 1.39 each on average. These counts move charge from anions to cations, so they compare only between sites with like neighbours, and to about 0.03 electron. In our tests an imbalance of under 0.2 electron followed the gradient poorly.", "Where the asymmetry is near 1, Vzz's sign and axis say little."]}, "run_times": {"this_property": ["r²SCAN single point with electric field gradients (64 atoms, 54 k-points): 25 s on 16 vCPUs (AMD EPYC).", "r²SCAN single point (64 atoms, 54 k-points): 44 s on 16 vCPUs (AMD EPYC).", "Together these used 18 vCPU-minutes."]}}